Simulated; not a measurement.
{"formula": "Cs2CaTa6Cl18", "space_group": "R-3", "property": "dielectric response", "method": {"name": "r²SCAN perturbation theory, at 0 K", "program": "dft", "known_error": "In our tests against measurements, in r²SCAN, electronic permittivities under 5, in transition metals' compounds, were typically 10% off (4 crystals), and static ones under 20 were 4% off (85, mostly measured at room temperature)."}, "notes": ["The indices and the reflectance, at normal incidence, hold well below the gap and above the vibrations, and the polarisability is by Clausius and Mossotti's relation. A single permittivity is a mean over directions, and the single index and the reflectance follow from the mean electronic permittivity. The principal indices are listed lowest first, and the birefringence is their spread.", "Tensors have x along a and y in the plane of a and b, and a Born tensor is that of the atom at its site's listed position, with a row for each direction of the field. An element's sites are numbered in the structure's order.", "The listed frequencies are harmonic, at Γ and transverse, with each degenerate set given once. Stability away from Γ wasn't calculated.", "The values leave out spin–orbit coupling.", "The remaining notes are on the crystal's structure and ground state.", "The gap of a halide in r²SCAN is typically 25 to 35% too narrow, by our tests.", "With spin–orbit coupling a gap in r²SCAN is usually too narrow, so it needn't be nearer the real one than the gap without."], "caution": "Some of these results are doubtful; see the notes after them.", "values": {"static_permittivity": 6.63, "electronic_permittivity": 3.97, "ionic_permittivity": 2.66, "refractive_index": 1.99, "principal_refractive_indices": [1.988, 1.994, 1.994], "birefringence": 0.006, "reflectance_below_the_gap": 0.11, "electronic_polarisability_Å3_per_formula_unit": 80.6, "static_permittivity_tensor": [[6.56, 0, 0], [0, 6.56, 0], [0, 0, 6.76]], "electronic_permittivity_tensor": [[3.98, 0, 0], [0, 3.98, 0], [0, 0, 3.95]], "born_charges_e": [{"site": "Cs", "mean": 1.49, "tensor": [[1.47, 0.08, 0], [-0.08, 1.47, 0], [0, 0, 1.54]]}, {"site": "Ca", "mean": 3.08, "tensor": [[2.92, -0.62, 0], [0.62, 2.92, 0], [0, 0, 3.4]]}, {"site": "Ta", "mean": 1.87, "tensor": [[1.48, -0.36, -0.24], [-0.37, 2.31, 0.69], [-0.29, 0.7, 1.82]]}, {"site": "Cl1", "mean": -1.32, "tensor": [[-1.68, 0.42, -0.92], [0.24, -0.94, 0.34], [-0.83, 0.4, -1.35]]}, {"site": "Cl2", "mean": -0.79, "tensor": [[-0.45, 0.03, -0.16], [0.02, -0.77, 0.6], [-0.12, 0.59, -1.16]]}, {"site": "Cl3", "mean": -0.77, "tensor": [[-0.31, -0.26, 0.14], [-0.21, -1.59, 0.14], [0.12, 0.07, -0.39]]}], "infrared_active_frequencies_cm-1": [53, 59, 102, 110, 115, 117, 119, 144, 146, 152, 152, 155, 167, 171, 198, 199, 211, 214, 241, 244, 266, 267, 306, 309, 315, 317], "permittivity_that_each_adds": [0.55, 0.25, 0.02, 0.02, 0.06, 0.08, 0.05, 0.12, 0.09, 0.01, 0.03, 0.0, 0.0, 0.13, 0.01, 0.16, 0.32, 0.42, 0.0, 0.01, 0.02, 0.04, 0.02, 0.08, 0.16, 0.0], "other_optical_frequencies_cm-1": [50, 50, 56, 62, 115, 122, 125, 129, 141, 146, 147, 155, 157, 160, 161, 196, 198, 228, 246, 259, 263, 266, 308, 326, 326, 336], "highest_polar_longitudinal_frequency_cm-1": 327}, "structure": {"cell": {"a": 9.504, "c": 26.023}, "sites": [["Cs", "6c", 0, 0, 0.2754], ["Ca", "3a", 0, 0, 0], ["Ta", "18f", 0.041, 0.1922, 0.5451], ["Cl", "18f", 0.0144, 0.2453, 0.938], ["Cl", "18f", 0.0486, 0.2299, 0.392], ["Cl", "18f", 0.0544, 0.2578, 0.1662]], "relaxed_in": "r²SCAN", "starting_structure": "a calculated one from the Materials Cloud three-dimensional crystals database, as copied in the data set Massive Atomic Diversity"}, "ground_state": {"method": "r²SCAN", "program": "dft", "energy_above_hull_meV_per_atom": 0, "magnetic_order": "none"}, "notes_on_the_results": {"notes": ["The k-mesh may be coarse for the vibrations. It wasn't refined further, since a small error in their forces would change the static permittivity by under 4%.", "Of the 2.66 that the ions add to the mean permittivity, 0.55 comes from the vibration at 53 cm⁻¹ (kinetic energy 84% Cs and 10% Ta), 0.42 from that at 214 cm⁻¹ (75% Cl and 20% Ca) and 0.32 from that at 211 cm⁻¹ (75% Cl and 20% Ca). The polar vibrations' mean frequency, weighted by what each adds and taken over inverse squares, is 90 cm⁻¹.", "The lowest optical vibration's kinetic energy is 48% Cs, 32% Cl and 20% Ta, and the highest one's 87% Cl and 13% Ta.", "The structure's symmetry forbids piezoelectricity."]}, "run_times": {"this_property": ["r²SCAN DFPT Γ-point phonons, permittivity and Born charges with their ground state (27 atoms, 25 k-points, further k-points of its own for the field's response): 1.7 min on 16 vCPUs (Intel Xeon)."]}}